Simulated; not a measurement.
{"formula": "Ag2NiNpO6", "space_group": "R-3", "property": "Mössbauer parameters", "of": {"nucleus": "237Np"}, "method": {"name": "r²SCAN", "program": "dft", "known_error": "In our tests its isomer shifts missed 6 measured ones by 6 mm/s on average, of a range of 92."}, "notes": ["The parameters are for atoms at rest. They are calculated with harder PAW data than usual. Velocities are for the γ ray of 59.54 keV. They are calculated without the U, on the structure and in the magnetic order that r²SCAN+U gave. The coupling is eQVzz, for the ground level's tabulated quadrupole moment Q of +3886 mb (Stone, IAEA, INDC(NDS)-0833, 2021).", "The isomer shift is against NpAl₂, from the density at the nucleus by a straight line that is fitted to the measured shifts of 6 sites. So few sites, of which only one is in a metal, make the known error itself unsure. The one of Np(VI) was missed by 16 mm/s when it was left out of the fit. We haven't compared this nucleus's calculated couplings with measured ones.", "Spin–orbit coupling is left out, which can move the gradients at and beside Np. In our tests it moved some heavy elements' by next to nothing, and Bi's in Bi₂Se₃ by over half.", "The gradients are those of the magnetic state, whose order, uneven filling of the orbitals or slight distortion can give a site a gradient or an asymmetry that the structure's symmetry forbids.", "The remaining notes are on the crystal's structure and ground state.", "The ground state's moments on neptunium are the spins alone, without the orbital moments that spin–orbit coupling brings. The real moments on neptunium, and their order, may be quite different, or they may vanish.", "r²SCAN+U can choose the wrong magnetic order, or give one to a crystal that really has none."], "caution": "The crystal's structure or ground state is in some doubt; see the notes after the results.", "values": {"sites": {"Np": {"isomer_shift_mm_per_s": -76, "quadrupole_coupling_mm_per_s": null}}}, "structure": {"cell": {"a": 5.504, "c": 13.892}, "sites": [["Ag", "6c", 0, 0, 0.2509], ["Ni", "3a", 0, 0, 0], ["Np", "3b", 0, 0, 0.5], ["O", "18f", 0.0026, 0.4101, 0.2505]], "relaxed_in": "r²SCAN+U (U = 2.4 eV on Ni and 1 eV on Np)", "starting_structure": "a calculated one from the Alexandria database"}, "ground_state": {"method": "r²SCAN+U", "program": "dft", "energy_above_hull_meV_per_atom": 130, "magnetic_order": "ferromagnetic"}, "notes_on_the_results": {"notes": ["At Np the calculation gives a quadrupole coupling eQVzz of −2.33 mm/s, from Vzz = −1.19 along c and η = 0, with Vzz in 10²¹ V/m².", "No quadrupole coupling is given as a value, since the f shell may be partly filled, and this calculation can't be relied on for which of its orbitals are filled.", "No hyperfine field is given, since at Np it usually comes mostly from the 5f electrons' orbital moment, which needs spin–orbit coupling.", "The remaining notes are on the crystal's structure and ground state.", "The electrons with a U may settle in several states, and this is the lowest that a search found in this cell.", "The crystal comes out as a metal with its U, which suits insulators: a U favours moments, and an order of charges or orbitals that would open a gap can be missed."]}, "run_times": {"this_property": ["r²SCAN single point (10 atoms, 4×4×4 k-mesh, spin-polarised): 11 s on 4 vCPUs (Intel Xeon).", "r²SCAN single point (10 atoms, 9×9×9 k-mesh, spin-polarised): 32 s on 16 vCPUs (Intel Xeon).", "r²SCAN single point with electric field gradients, 2 runs (10 atoms, spin-polarised, 800 eV cutoff): 1.9 min (12×12×12 k-mesh) and 6.7 min (15×15×15 k-mesh) on 16 vCPUs (Intel Xeon).", "Together these used 2.4 vCPU-hours."]}}